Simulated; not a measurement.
{"formula": "W5RhIr4", "space_group": "P4/mmm", "property": "plasma frequency and Fermi velocity", "method": {"name": "r²SCAN", "program": "The DFT code and BoltzTraP2 26.3.1", "known_error": "In our tests on 28 metals, its plasma frequencies missed the measured ones by 13% in the median and were mostly too high, most of all in the magnets Fe and FeSn, at 1.7 and 2.6 times the measured."}, "notes": ["BoltzTraP2 interpolated the bands from 2379 irreducible k-points. The sums over the Fermi surface are at 300 K, without spin–orbit coupling. The plasma frequency is Drude's, unscreened. All electrons are taken to have one mean free path λ, which isn't calculated. Correlations that make electrons heavier are left out."], "values": {"plasma_frequency_eV": 6.92, "rms_fermi_velocity_1e5_m_per_s": 8.2, "resistivity_times_mean_free_path_1e-16_ohm_m2": 8.68, "lowest_plasma_frequency_eV": 5.72, "highest_plasma_frequency_eV": 7.45, "resistivity_times_mean_free_path_along_best_axis_1e-16_ohm_m2": 7.47, "resistivity_times_mean_free_path_along_worst_axis_1e-16_ohm_m2": 12.8}, "structure": {"cell": {"a": 2.757, "c": 19.524}, "sites": [["W", "1a", 0, 0, 0], ["W", "2g", 0, 0, 0.2003], ["W", "2g", 0, 0, 0.4004], ["Rh", "1d", 0.5, 0.5, 0.5], ["Ir", "2h", 0.5, 0.5, 0.1002], ["Ir", "2h", 0.5, 0.5, 0.3006]], "relaxed_in": "r²SCAN", "starting_structure": "a calculated one from the Alexandria database"}, "ground_state": {"method": "r²SCAN", "program": "dft", "energy_above_hull_meV_per_atom": 14, "magnetic_order": "none"}, "notes_on_the_results": {"notes": ["The plasma frequency is 7.45 eV in the ab plane and 5.72 along c, with a root mean square of 6.92. On their own k-mesh, these sums have 0.40 states per eV and atom at the Fermi level.", "The resistivity times λ is 7.47 × 10⁻¹⁶ Ω m² in the ab plane and 12.8 along c, with a harmonic mean of 8.68."]}, "run_times": {"this_property": ["r²SCAN single point with band energies (10 atoms, 288 k-points, bands at 77 k-points): 14 s on 4 vCPUs (Intel Xeon).", "r²SCAN single point with band energies, 10 runs (10 atoms, 288 k-points): from 6 s (bands at 165 k-points) to 23 s (bands at 918 k-points) on 16 vCPUs, summing to 2.3 min.", "BoltzTraP2, band interpolation and Boltzmann transport, 5 runs (10 atoms, 17 bands): from 20 s (77 irreducible k-points) to 59 s (2,379 irreducible k-points) on 4 vCPUs (Intel Xeon), summing to 2.6 min.", "Together these used 48 vCPU-minutes."]}}